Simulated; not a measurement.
{"material": "amorphous Si₇₁Al₂₉ oxynitride with 31% N", "family": "silicate glasses and oxynitrides", "design": {"base": "Si", "second": "Al", "second_percent": 29, "third": null, "third_percent": 0, "fourth": null, "fourth_percent": 0, "nitrogen": 31}, "nominal_atomic_percent": {"Al": 11.13, "N": 19.1, "O": 42.52, "Si": 27.24}, "method": "One cell of this glass, which learned potentials quenched from the melt and DFT then relaxed. One cell's values scatter about the glass's. Springs kept the hot anions from pairing. So fast a quench leaves more disorder than a real glass has, and the composition may really crystallise or unmix. VASP then calculated the cells in r²SCAN+rVV10 at one k-point, without spin. A cell counts as relaxed if no force is over 0.15 eV/Å. A learned potential proposes how the ions follow a strain or a field, and directions in which it slides are pinned. That can leave one cell's modulus a fifth too high. The moduli are Voigt's averages, an upper bound. Neighbours are counted within 1.32 times the cation's usual distance to its three nearest anions, and their means are over the cations. The mean bond length averages each kind of bond's median. The formation energy is from the elements' crystals and molecules, whose runs had their own cutoff and k-meshes, with no correction. The electrons' responses are plain r²SCAN's. The spectrum is of independent electrons on a finer mesh, with the empty bands raised by HSE06's shift. Tauc's line is fitted where α is 30,000 to 200,000 per cm, and no gap is given where it ends well below the cells' lowest transitions. The index is at 633 nm, from ε∞ in a finite field, with that spectrum's dispersion.", "check_against_measurements": {"summary": "Against measurements on dense films and bulk glasses of oxides and oxynitrides, this method's mean error, and its root-mean-square error in a change, were: density 1% low and 5% (45 cases); Young's modulus 18% low and 21% (29 cases); index 1% high and 3% (34 cases); dielectric constant κ 3% low and 37% (76 cases); Tauc gap 13% low and 23% (31 cases, and 1 with no value). Over amorphous materials of all sorts, they were 1% high and 2% for 50 bond lengths, and 1% high and 13% for 53 coordination numbers. No formation energy or thermal conductivity was compared.", "properties": {"density": {"bar": "met", "least_change_taken_as_resolved": "12%"}, "Young's modulus": {"bar": "missed, with an error in a change of 21% (23% among films), against a bar of 11% and 64% for predicting no change", "least_change_taken_as_resolved": "26%"}, "refractive index": {"bar": "missed, with an error in a change of 4.1% among films, against a bar of 3.5% and 19% for predicting no change", "least_change_taken_as_resolved": "7%"}, "dielectric constant κ": {"bar": "missed, with an error in a change of 37% (45% among films), against a bar of 15% and 90% for predicting no change", "least_change_taken_as_resolved": "45%"}, "Tauc gap": {"bar": "missed, with an error in a change of 23%, against a bar of 9% and 39% for predicting no change", "least_change_taken_as_resolved": "26%"}, "mean bond length": {"bar": "missed, with an error in a change of 2.7% among films, against a bar of 2% and 22% for predicting no change", "least_change_taken_as_resolved": "4%"}, "mean coordination number": {"bar": "missed, with an error in a change of 13% (15% among films), against a bar of 10% and 69% for predicting no change", "least_change_taken_as_resolved": "17%"}}}, "atoms_in_the_cell": {"Al": 11, "N": 19, "O": 42, "Si": 27}, "density_g_per_cm3": 2.838, "youngs_modulus_gpa": 159.024, "mean_coordination": 4.132, "mean_bond_length_angstrom": 1.719, "formation_energy_ev_per_atom": -2.361, "bulk_modulus_gpa": 115.093, "shear_modulus_gpa": 62.622, "failures": [], "structure_from_the_learned_potential": {"cubic_cell_side_angstrom": 10.538, "positions_angstrom": {"Al": [[5.766, 10.077, 9.162], [5.306, 10.154, 3.228], [6.738, 4.211, 4.855], [3.619, 6.211, 9.715], [4.964, 3.402, 10.362], [8.841, 1.006, 8.61], [0.576, 1.309, 3.732], [3.495, 5.727, 2.942], [2.433, 3.768, 1.001], [6.276, 1.294, 4.974], [6.306, 7.291, 8.061]], "N": [[5.977, 3.243, 1.358], [5.711, 3.433, 8.626], [9.847, 4.921, 9.09], [4.453, 10.036, 7.8], [10.297, 7.537, 7.757], [3.804, 6.065, 4.73], [5.496, 7.848, 6.494], [10.519, 1.879, 5.499], [6.716, 8.537, 9.41], [8.518, 4.135, 5.515], [10.528, 8.25, 2.786], [9.651, 0.266, 3.088], [5.105, 8.671, 2.342], [2.0, 0.304, 6.717], [7.498, 4.846, 3.267], [1.81, 5.303, 2.248], [5.891, 5.142, 6.13], [9.946, 10.499, 7.564], [2.983, 9.946, 1.173]], "O": [[5.719, 2.796, 4.101], [1.204, 8.04, 0.417], [8.321, 2.448, 2.296], [1.325, 2.595, 2.768], [0.331, 10.399, 0.834], [7.782, 6.449, 7.648], [4.968, 6.04, 2.08], [7.017, 0.847, 8.708], [7.205, 7.252, 1.452], [4.484, 1.138, 2.504], [0.664, 2.493, 8.002], [3.51, 2.241, 0.397], [8.039, 1.583, 4.852], [1.856, 4.217, 4.826], [3.957, 7.682, 0.019], [8.933, 8.746, 5.513], [10.262, 6.146, 1.251], [9.6, 6.492, 4.545], [1.649, 6.201, 6.432], [5.022, 6.019, 8.548], [2.644, 7.53, 2.369], [6.835, 0.429, 3.215], [9.406, 2.158, 9.749], [5.222, 0.377, 0.03], [8.627, 9.269, 0.867], [5.364, 10.314, 5.047], [3.667, 3.749, 2.623], [1.997, 10.324, 9.371], [3.357, 8.998, 5.367], [8.251, 4.509, 0.66], [3.701, 4.644, 10.508], [3.508, 4.426, 7.009], [10.129, 4.266, 3.373], [1.044, 3.502, 10.511], [2.032, 6.197, 9.02], [2.314, 8.4, 7.746], [8.305, 2.308, 7.344], [6.311, 7.093, 4.114], [0.686, 8.775, 5.51], [1.83, 0.135, 3.979], [5.896, 1.966, 6.488], [8.72, 6.908, 9.978]], "Si": [[5.056, 4.658, 7.523], [6.63, 2.24, 7.854], [1.6, 9.622, 0.25], [7.495, 3.818, 1.902], [4.957, 2.808, 2.626], [2.012, 9.857, 5.306], [2.746, 5.213, 5.758], [0.583, 1.226, 6.96], [1.179, 4.117, 3.345], [8.972, 5.037, 4.146], [3.709, 8.401, 1.439], [9.013, 2.594, 5.816], [5.326, 6.582, 5.344], [8.276, 1.149, 3.203], [9.185, 6.36, 8.353], [2.752, 9.94, 7.997], [1.046, 7.006, 1.801], [9.892, 9.623, 1.89], [7.713, 8.104, 0.163], [3.957, 0.756, 0.908], [0.007, 3.254, 9.332], [9.974, 8.972, 6.795], [4.713, 9.288, 6.257], [5.978, 7.191, 2.516], [9.973, 8.046, 4.394], [1.457, 7.032, 7.799], [9.383, 5.488, 0.133]]}}, "structure_relaxed_by_dft": {"cubic_cell_side_angstrom": 10.525, "positions_angstrom": {"Al": [[5.762, 10.065, 9.15], [5.307, 10.136, 3.229], [6.735, 4.193, 4.858], [3.61, 6.198, 9.7], [4.952, 3.396, 10.348], [8.836, 1.001, 8.61], [0.581, 1.303, 3.729], [3.48, 5.736, 2.937], [2.43, 3.755, 1.006], [6.269, 1.301, 4.96], [6.294, 7.269, 8.058]], "N": [[5.961, 3.233, 1.359], [5.705, 3.424, 8.623], [9.831, 4.915, 9.083], [4.453, 10.032, 7.79], [10.287, 7.524, 7.736], [3.803, 6.049, 4.73], [5.5, 7.837, 6.493], [10.512, 1.882, 5.487], [6.714, 8.524, 9.39], [8.518, 4.151, 5.53], [10.517, 8.248, 2.78], [9.639, 0.265, 3.097], [5.108, 8.657, 2.327], [2.0, 0.303, 6.703], [7.491, 4.833, 3.271], [1.793, 5.303, 2.251], [5.889, 5.129, 6.129], [9.933, 10.487, 7.556], [2.964, 9.931, 1.185]], "O": [[5.703, 2.8, 4.093], [1.193, 8.026, 0.411], [8.317, 2.451, 2.274], [1.326, 2.586, 2.754], [0.318, 10.392, 0.823], [7.77, 6.432, 7.64], [4.958, 6.025, 2.079], [7.012, 0.835, 8.689], [7.205, 7.227, 1.447], [4.471, 1.132, 2.506], [0.66, 2.486, 7.998], [3.502, 2.236, 0.4], [8.031, 1.613, 4.832], [1.855, 4.198, 4.822], [3.945, 7.672, 0.011], [8.917, 8.745, 5.496], [10.236, 6.131, 1.263], [9.614, 6.484, 4.54], [1.646, 6.19, 6.42], [5.007, 6.007, 8.536], [2.645, 7.51, 2.367], [6.827, 0.436, 3.205], [9.388, 2.161, 9.749], [5.208, 0.367, 0.032], [8.6, 9.265, 0.879], [5.376, 10.301, 5.047], [3.642, 3.746, 2.616], [1.995, 10.317, 9.359], [3.367, 8.985, 5.352], [8.218, 4.517, 0.65], [3.69, 4.637, 10.499], [3.501, 4.401, 7.0], [10.114, 4.243, 3.381], [1.04, 3.507, 10.509], [2.022, 6.186, 9.01], [2.321, 8.391, 7.73], [8.305, 2.3, 7.339], [6.305, 7.089, 4.109], [0.687, 8.767, 5.497], [1.83, 0.122, 3.959], [5.908, 1.99, 6.47], [8.723, 6.914, 9.965]], "Si": [[5.049, 4.641, 7.514], [6.635, 2.24, 7.847], [1.589, 9.612, 0.246], [7.475, 3.819, 1.899], [4.937, 2.806, 2.623], [2.019, 9.843, 5.296], [2.744, 5.197, 5.754], [0.584, 1.225, 6.947], [1.178, 4.107, 3.341], [8.964, 5.036, 4.146], [3.704, 8.39, 1.434], [9.014, 2.61, 5.81], [5.328, 6.571, 5.344], [8.269, 1.159, 3.189], [9.177, 6.353, 8.338], [2.753, 9.934, 7.985], [1.032, 7.0, 1.801], [9.874, 9.62, 1.889], [7.701, 8.095, 0.161], [3.942, 0.748, 0.909], [0.005, 3.252, 9.327], [9.952, 8.961, 6.789], [4.72, 9.276, 6.253], [5.975, 7.175, 2.51], [9.973, 8.042, 4.388], [1.456, 7.027, 7.787], [9.365, 5.484, 0.134]]}}, "run_times": ["melt and quench on the learned potential PET-MAD-S 1.6 (with VASP's single points, to correct its pressure), 6 runs (99 atoms): 6,253 to 10,341 s each on 4 vCPUs (AMD EPYC).", "r²SCAN+rVV10 relaxation in VASP, 6 runs (99 atoms): 274 to 391 s each on 16 vCPUs (AMD EPYC).", "r²SCAN response to a field in VASP, 4 runs (99 atoms): 786 to 1,030 s each on 16 vCPUs (AMD EPYC).", "r²SCAN+rVV10 force constants in VASP, 4 runs (99 atoms): 491 to 570 s each on 16 vCPUs (AMD EPYC).", "r²SCAN+rVV10 elastic constants in VASP, 6 runs (99 atoms): 644 to 953 s each on 16 vCPUs (AMD EPYC, Intel Xeon).", "HSE06 levels in VASP, 4 runs (99 atoms): 134 to 165 s each on 16 vCPUs (AMD EPYC, Intel Xeon).", "r²SCAN optical spectrum in VASP, 4 runs (99 atoms): 348 to 427 s each on 16 vCPUs (AMD EPYC, Intel Xeon)."]}